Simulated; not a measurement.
{"formula": "YRhZn11", "space_group": "C2/m", "property": "orbital make-up of the electronic states", "method": {"name": "r²SCAN, with Löwdin's projections of the states", "program": "our DFT code", "known_error": "In our tests on 61 crystals, our DFT code and VASP agreed within 0.05 eV on a centre and 1 point on a share nine times in ten, but another choice of orbitals often changes a share by 10 to 60% of itself, and typically moves a centre by 0.1 eV, or by 0.3 for an early metal's d and 0.7 for a metal's p."}, "notes": ["Our DFT code projects the states on free atoms' orbitals, made orthogonal by Löwdin's method, and our own script averages over energy, so counts and shares are approximate.", "A shell's centre is the mean energy of the middle 80% of its filled states, over all its element's atoms, and its marks are the means around their 10% and 90% points. Its count includes its share of the bonds, so a formally empty shell has one too.", "In our tests against measurement (in arXiv:1505.05245 and arXiv:2007.11150), r²SCAN put the d states of Zn and Cd 1.6 to 3.2 eV too high.", "Energies are from the Fermi level, and states are counted down to −12 eV, or −17 for Y 4d and Zn 3d. A shell may have gaps between its marks, so its centre is a mean and needn't be a level. Weight in a distant band can pull a mark far out, and the centre too.", "Densities of states are of both spins, and are converged to about 5%, except beside narrow peaks and in dips. Those at the Fermi level are averaged over about 0.1 eV, so beside a steep edge they take in its tail.", "The d shell of Y is wide enough to take in part of the neighbours' states, so its weight in the filled states and at the Fermi level can be too high."], "caution": "Some of these results are doubtful; see the notes after them.", "structure": {"cell": {"a": 5.072, "b": 12.521, "c": 6.67, "beta": 111.56}, "sites": [["Y", "2a", 0, 0, 0], ["Rh", "2c", 0, 0, 0.5], ["Zn", "2d", 0, 0.5, 0.5], ["Zn", "4e", 0.25, 0.25, 0], ["Zn", "8j", 0.1093, 0.3906, 0.2177], ["Zn", "8j", 0.1592, 0.1747, 0.356]], "relaxed_in": "r²SCAN", "starting_structure": "a calculated one from the Alexandria database"}, "values": {"filled_shells": {"Y 4d": {"electrons_per_atom": 2.9, "centre_eV": -2.21, "lower_mark_eV": -6.7, "upper_mark_eV": -0.3}, "Rh 4d": {"electrons_per_atom": 8.8, "centre_eV": -2.58, "lower_mark_eV": -5.0, "upper_mark_eV": -1.0}, "Zn 3d": {"electrons_per_atom": 10.0, "centre_eV": -7.64, "lower_mark_eV": -8.4, "upper_mark_eV": -7.1}}, "states_at_the_fermi_level_per_eV_per_atom": 0.32, "mean_states_per_eV_per_atom_in_ranges_from_the_fermi_level": {"−1.5 to 0 eV": 0.4, "−0.3 to 0 eV": 0.37, "0 to 0.3 eV": 0.31, "0 to 1.5 eV": 0.27}, "shares_at_the_fermi_level_percent": {"Y 4d": 23, "Rh 4d": 14, "Zn 3d": 2, "the rest": 61}, "states_at_the_fermi_level_per_eV_per_atom_of_its_element": {"Y 4d": 0.97, "Rh 4d": 0.57, "Zn 3d": 0.009}}, "ground_state": {"method": "r²SCAN", "program": "our DFT code", "energy_above_hull_meV_per_atom": 32, "magnetic_order": "none"}, "notes_on_the_results": {"notes": ["Within 1.5 eV of the Fermi level the density of states, per eV and atom and averaged over about 0.1 eV, is highest (0.48) at −1.10 eV. Within 1.5 eV of the Fermi level it is lowest (0.20) at the upper end of that range.", "The rest of the states lies in shells that aren't named, such as most elements' outer s, or in no orbital, as between the atoms. At the Fermi level it is so large that the named shells are a poor description. Most metals' empty p shells aren't projected on, so their neighbours' counts and shares take in part of that weight."]}, "run_times": {"this_property": ["Our DFT code, r²SCAN single point with density of states (13 atoms, 384 k-points, 2,475-point k-mesh for the density of states): 69 s on 16 vCPUs (AMD EPYC)."]}}